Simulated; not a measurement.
{"property": "core-level binding energies and their shifts (XPS)", "surface": "hydroxylated monoclinic HfO₂(-111), with 2.3 terminal OH and 2.3 bridging OH per nm²", "species": "CH3F (fluoromethane), adsorbed whole. Its F is bonded to 1 Hf of the surface.", "structure_from": "r²SCAN+rVV10 in our DFT code relaxed it, after a search with a learned potential. It's the lowest structure found in which the adsorbate stays whole, and its reactions, which may lead lower, weren't searched for. In that functional it lies at -0.81 eV from the clean slab and the free adsorbate.", "series": ["Core levels after adsorption of the fluoromethanes on hydroxylated monoclinic HfO₂(-111), with 2.3 terminal OH and 2.3 bridging OH per nm², changing the number of F", "Core levels after adsorption of compounds of C on hydroxylated monoclinic HfO₂(-111), with 2.3 terminal OH and 2.3 bridging OH per nm², changing the ligands", "Core levels after adsorption of CH3F on hydroxylated crystalline oxides, changing the oxide", "Core levels after adsorption of CH3F on the metals, nitrides and oxides that meet in selective deposition, changing the surface", "Core levels after adsorption of CH3F on monoclinic HfO₂(-111), changing how the surface is ended"], "slab": "The slab was cut from the bulk crystal, with 3 trilayers, of which the lowest is held. Water was split on it, at places that were sought with the learned potential PET-MAD and ranked in r²SCAN+rVV10. Its back has the same ending, which is held too. Here its cell has 15 H, 78 O, 36 Hf, C and F in all, on 1.31 nm², which makes 0.76 of the added species per nm². A terminal OH can lean over to bridge two Hf at almost no change of energy, so an adsorbate can move it. On the like face of ZrO₂ every OH is bridging.", "definition": "A binding energy is the energy that takes one electron out of that atom's core shell, with the other electrons relaxed and the nuclei held, as in the main line of an X-ray photoelectron spectrum (XPS). It counts from the clean face's vacuum level, with the substrate's own lines held where they are on the clean face, as spectra are aligned in practice. A measured spectrum counts from the sample's Fermi level, and so lies several eV lower, so it's the distances between the lines here, the substrate's included, that compare with one. A shift is this line less the other, so that a positive one is a higher binding energy. Its initial-state part is the change in the depth of the shell's Kohn–Sham level without a hole, and its final-state part is the rest, which is negative where the hole is better screened. Satellites, multiplets and vibrations are left out.", "method": "Plane-wave PAW DFT in VASP 6.6.1, in r²SCAN, HSE06 and PBEsol, all on that one structure, with a cutoff of 450 eV, real-space projectors, Gaussian smearing of 0.05 eV, the Γ point, and the Coulomb kernel cut off across the vacuum. The PAW files are H, O, Hf_sv_GW, C and F. Each energy is the difference of two self-consistent total energies, with and without the hole (ΔSCF). The hole is spherical and has no spin, and the rest of the core is frozen. The runs have no spin. The electron leaves the slab. Our own classical correction turns the thin slab, with a hole in every cell, into a thick solid with one hole. It treats the hole as a charge in a layered dielectric (after Komsa and Pasquarello, Phys. Rev. Lett. 110, 095505, 2013), whose permittivity is the slab's own answer to a field in r²SCAN. With a hole the bands' fillings are held, with few or no empty bands, so VASP's warnings of too few bands and of their order are expected. The energy is minimised until a step gains under 3 meV, or for at most 16 steps (twice, if those still gain over 30), in PBEsol from the ground state's orbitals, and then in each other functional from the last one's. That aims at the state which grows out of the ground state, though where the hole pulls an empty level down, electrons can drift into it. Charges are Bader's, from critic2, and count the hole's own. They're only a rough guide to a shift, since a hole makes its atom's basin swell, and the border between two atoms of one element moves easily. So a species' gain of Bader electrons overstates what the hole draws from the slab, most of all where its atom is bonded to the surface. A bond here is a distance within about 0.4 Å of the sum of two covalent radii.", "scale": "The calculation gives only differences, so each functional is made to match one measured line of each element, which no shift depends on: F 1s at 694.31 eV in HF gas (as given by Beach, 1985); C 1s at 290.84 eV in CH4 gas (as given by Wang and Chong, 2025); Hf 4f7/2 at 14.2 eV from the Fermi level in hafnium (as given by the X-Ray Data Booklet), with HSE06 made to match r²SCAN on HfCl4 gas instead; O 1s at 539.9 eV in H2O gas (as given by Ozaki et al., 2016). ", "known_errors": "Our lab check was on OH, water and small molecules on oxides, half of them on TiO₂. r²SCAN missed 14 measured shifts between two lines of one element in one sample by 0.30 eV on average, or 11% of their mean size (HSE06 by 0.31 eV and PBEsol by 0.29 eV), and by 1.1 at most, and had the right sign in 14 of the 14 of 0.2 eV or more. It missed 4 distances between lines of unlike elements by 0.34 eV on average, or 0.16% (HSE06 by 0.26 eV and PBEsol by 0.53 eV), and by 0.5 at most. That met our own marks. It had no case like this one, with such a species on this sort of substrate, so these values' errors may be larger. A transition metal's own line in a compound is less sure: r²SCAN missed 6 measured shifts of Ti, Cr, Fe and Co between gases by 0.45 eV on average, or 18% (HSE06 by 0.30 eV). The scale of Hf is set in a metallic crystal, and carries over to other materials less well. On such scales r²SCAN's binding energies of gases were off from measurements by -0.1 to +0.1 eV for Sn, -1.2 to -0.3 eV for Ti, -1.1 to -0.3 eV for Cr, +0.3 to +0.4 eV for Fe and +0.2 to +0.9 eV for Co (at most 0.3%), and no other element was tested. A distance between such a line and another element's has that error too, and shifts between like compounds should be surer. On the molecules by which we chose the PAW files, r²SCAN's shifts differed on average from those of all-electron PySCF, whose whole core relaxes, by 0.03 eV for F (3%; 8 molecules; 0.01 eV in the final-state part alone), 0.05 eV for C (1%; 10 molecules; 0.03 eV in the final-state part alone), 0.04 eV for Hf (2%; 3 molecules; 0.25 eV in the final-state part alone) and 0.03 eV for O (2%; 8 molecules; 0.05 eV in the final-state part alone). In tests on a few insulators and semiconductors, a line moved by 0.03 eV on average and 0.16 at most with the holes twice as far apart, at the same coverage (21 holes, in PBEsol); by 0.03 eV on average and 0.10 at most with a thicker slab (9 holes, in PBEsol); by 0.01 eV on average and 0.08 at most with a finer k-mesh (15 holes, in PBEsol); by 0.03 eV on average and 0.13 at most with a cutoff of 600 eV and exact projectors (9 holes, in r²SCAN). Between our thin slabs of one compound, the distance of the substrate's own lines from each other varies by up to about 0.4 eV (0.7 in SrTiO₃). No shift of a surface species from a free molecule was checked against measurements, and such a one also has the error of the face's vacuum level. The lines are for this coverage, and include the field of the species in the other cells. In three PBEsol tests outside metals, a quarter of the coverage moved a line by 0.14 to 0.37 eV, or 14 to 27% of the species' change to the vacuum level. A line also depends on its structure: bonds 0.02 Å shorter moved one molecule's Hf 4f by 0.22 eV.", "substrate": {"about": "Its own lines are of a hole on one atom near the clean slab's middle, which is only 5 Å under its outermost atoms, moved by their initial-state shifts to the mean of that element's atoms there.", "binding_energy_eV": {"Hf 4f7/2": {"r²SCAN": 21.33, "HSE06": 21.31, "PBEsol": 20.97}, "O 1s": {"r²SCAN": 535.2, "HSE06": 535.2, "PBEsol": 535.35}}, "standard_deviation_of_those_atoms'_levels_in_r²SCAN_eV": {"Hf": 0.05, "O": 0.21}, "electronic_permittivity_in_the_slab's_middle_in_r²SCAN": 4.5, "change_of_the_vacuum_level_from_the_clean_face's_in_r²SCAN_eV": -0.37}, "lines": [{"line": "F 1s", "atom": "F1", "which_is": "F in CH3F, bonded to C, and to Hf of the surface", "atoms_like_it_with_itself": 1, "bond_lengths_ang": {"C": [1.43], "surface Hf": [2.33]}, "height_over_the_clean_face's_outermost_heavy_atom_ang": 0.5, "binding_energy_eV": {"r²SCAN": 692.51, "HSE06": 692.48, "PBEsol": 692.51}, "shifts": [{"from": "free CH3F's F bonded to C", "eV": {"r²SCAN": -0.33, "HSE06": -0.33, "PBEsol": -0.45}, "initial-state_part_in_r²SCAN_eV": 1.61, "final-state_part_in_r²SCAN_eV": -1.94}], "in_r²SCAN": {"bader_charge_without_and_with_the_hole_e": [-0.68, 0.03], "species'_gain_of_bader_electrons_with_the_hole": 0.11, "correction_for_the_hole's_images_already_included_eV": 2.61}}, {"line": "C 1s", "atom": "C2", "which_is": "C in CH3F, bonded to 3 H and F", "atoms_like_it_with_itself": 1, "bond_lengths_ang": {"H": [1.09, 1.09, 1.09], "F": [1.43]}, "height_over_the_clean_face's_outermost_heavy_atom_ang": 1.3, "doubt": "Its energy was slow to settle, probably as electrons drifted into a level that the hole pulls down. So every functional's value may include some or all of that transfer, and a measured line may be split, or lie higher. ", "binding_energy_eV": {"r²SCAN": 292.52, "HSE06": 292.62, "PBEsol": 292.33}, "shifts": [{"from": "free CH3F's C bonded to 3 H and F", "eV": {"r²SCAN": -1.08, "HSE06": -1.0, "PBEsol": -1.21}, "initial-state_part_in_r²SCAN_eV": 0.45, "final-state_part_in_r²SCAN_eV": -1.53}], "in_r²SCAN": {"bader_charge_without_and_with_the_hole_e": [0.42, -0.52], "species'_gain_of_bader_electrons_with_the_hole": 0.16, "correction_for_the_hole's_images_already_included_eV": 2.69}}, {"line": "Hf 4f7/2", "atom": "Hf3", "which_is": "surface Hf bonded to 6 O, and to F of the species", "atoms_like_it_with_itself": 1, "bond_lengths_ang": {"O": [2.02, 2.12, 2.13, 2.13, 2.18, 2.24], "species F": [2.33]}, "height_over_the_clean_face's_outermost_heavy_atom_ang": -1.8, "binding_energy_eV": {"r²SCAN": 21.59, "HSE06": 21.59, "PBEsol": 21.23}, "shifts": [{"from": "the substrate's own line", "eV": {"r²SCAN": 0.26, "HSE06": 0.28, "PBEsol": 0.26}, "initial-state_part_in_r²SCAN_eV": 0.17, "final-state_part_in_r²SCAN_eV": 0.09}], "in_r²SCAN": {"bader_charge_without_and_with_the_hole_e": [2.66, 2.81], "correction_for_the_hole's_images_already_included_eV": 2.24}}], "agreement_of_the_functionals": {"shifts_whose_sign_they_agree_on": 3, "shifts_whose_sign_they_disagree_on": 0, "their_mean_span": "0.11 eV, or 20% of the shifts' mean size"}, "clean_face's_top_atoms'_binding_energies_in_r²SCAN_eV": ["Hf bonded to 7 O, 1.9 Å deep: 21.28", "Hf bonded to 7 O, 2.2 Å deep: 21.59", "Hf bonded to 6 O, 1.9 Å deep: 21.52"], "structure": {"about": "In Å, with z along the outward normal. The atoms with lines are numbered, and the rest of the species and the slab's nearest atoms follow.", "cell_ang": [[11.87, 0.0, 0.0], [-4.945, 11.033, 0.0], [0.0, 0.0, 23.0]], "atoms": ["F1 0.00 0.00 0.00", "C2 0.96 0.70 0.80", "Hf3 -0.24 0.07 -2.31", "H 0.50 0.82 1.78", "H 1.16 1.65 0.31", "H 1.84 0.06 0.83", "O -0.17 -0.14 -4.32", "O 1.79 0.65 -2.19", "O 0.87 -1.74 -2.42", "O -1.49 -1.52 -1.65", "O -0.66 2.15 -1.80", "O -2.29 0.52 -3.09", "O 1.96 3.27 -1.09", "O 2.63 -1.78 -0.45", "H 3.47 -1.88 0.00", "H -2.20 1.79 0.05", "H 2.47 4.03 -0.71", "Hf 2.86 -1.20 -2.40", "Hf -1.95 0.65 -5.19", "Hf -3.26 -1.46 -2.69", "Hf -0.39 -3.35 -2.16", "Hf -2.74 2.48 -2.39", "Hf 0.28 4.02 -2.18", "Hf 3.01 2.23 -2.69", "O -3.01 1.86 -0.46"]}, "run_times": ["the ground state of a slab in VASP, in PBEsol and then r²SCAN and then HSE06, with its answer to a field (131 atoms): 2,330 s on 16 vCPUs (Intel Xeon).", "a core hole of a slab in VASP, in PBEsol and then r²SCAN and then HSE06, 3 runs (131 atoms): 1,712 to 2,242 s each on 16 vCPUs (AMD EPYC, Intel Xeon)."]}